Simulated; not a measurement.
{"formula": "Cr3Sn2Se8", "space_group": "C2/m", "property": "magnetic moments under pressure", "method": {"name": "r²SCAN, from cells of slightly less and more volume with the shape and atoms relaxed, at 0 K", "program": "dft", "known_error": "In our tests of r²SCAN on three strongly magnetic metals, the net moment's fall with pressure was within 12% of the measured one in two of them, but three times too small in YFe₂, and in 29 crystals whose d ln m/d ln V was 1 or more, another meta-GGA found no magnetic order in half, and typically differed by a factor of two in the rest."}, "notes": ["The values leave out spin–orbit coupling.", "The remaining notes are on the crystal's structure and ground state.", "Without a U, r²SCAN can turn an insulating sulfide or selenide with moments into a metal, as r²SCAN did GaV₄S₈ in our tests, though most such metals had no gap in HSE06 either.", "r²SCAN can give a metal moments that are too large, or that the real one lacks, and can choose the wrong order."], "caution": "The crystal's structure or ground state is in some doubt; see the notes after the results.", "values": {"log_moment_slope_with_log_volume": 0.31, "hydrostatic_bulk_modulus_GPa": 41.0}, "structure": {"cell": {"a": 13.28, "b": 7.543, "c": 6.471, "beta": 108.34}, "sites": [["Cr", "2a", 0, 0, 0], ["Cr", "4h", 0, 0.2502, 0.5], ["Sn", "4i", 0.2449, 0, 0.4757], ["Se", "4i", 0.1101, 0, 0.7333], ["Se", "4i", 0.3877, 0, 0.2732], ["Se", "8j", 0.1123, 0.2461, 0.2453]], "relaxed_in": "r²SCAN", "starting_structure": "a calculated one from the Alexandria database"}, "ground_state": {"method": "r²SCAN", "program": "dft", "energy_above_hull_meV_per_atom": 37, "magnetic_order": "antiferromagnetic"}, "notes_on_the_results": {"notes": ["With 2% less and more volume (steps of 0.02 in ln V), and the shape and atoms relaxed, in the same magnetic order, the pressure changes by +0.86 and −0.78 GPa, which is a bulk modulus of 41.0 GPa. Each 1% of volume changes a by 0.20%, b by 0.29% and c by 0.51%, and the angles too.", "The integral of the spin density's size, which is 0.86 μB per atom, changes by −0.61% when squeezed and by +0.61% when stretched, so d ln m/d ln V is 0.31.", "The remaining notes are on the crystal's structure and ground state.", "In its magnetic order, a distortion shifts atoms by up to 0.05 Å, which is averaged out in the structure that is given."]}, "run_times": {"this_property": ["r²SCAN relaxation in a fixed cell, 7 runs (26 atoms, 160 k-points, spin-polarised): from 2.1 min (1 step) to 6.3 min (5 steps) on 16 vCPUs (AMD EPYC), summing to 36 min."]}}